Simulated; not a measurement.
{"property": "core-level binding energies and their shifts (XPS)", "surface": "Ru(0001), with a full layer of H in fcc hollows", "species": "C4F6 (hexafluorobutadiene), after a reaction on the surface. It has become C4HF6 (with H from the slab, bonded to the surface's Ru). Within the adsorbate 1 C–F bond opened and 1 C–F bond formed. Within the slab 3 Ru–H bonds opened.", "structure_from": "r²SCAN+rVV10 in our DFT code relaxed it, after a search with a learned potential. That search was for the whole adsorbate and met this product on the way, so other products may lie lower, and the barrier to it wasn't calculated. In that functional it lies at -1.79 eV from the clean slab and the free adsorbate.", "series": ["Core levels of the products of the adsorption of the fluorocarbons on Ru(0001), with a full layer of H in fcc hollows, changing the carbon frame", "Core levels of the products of the adsorption of C4F6 on Ru(0001), changing how the surface is ended"], "slab": "The slab was cut from the bulk crystal, with 4 atomic layers. The lowest 2 are held at the bulk's places. Here its cell has 64 Ru, 16 H, 6 F and 4 C in all, on 1.01 nm², which makes 0.99 of the added species per nm².", "definition": "A binding energy is the energy that takes one electron out of that atom's core shell, with the other electrons relaxed and the nuclei held, as in the main line of an X-ray photoelectron spectrum (XPS). It counts from the Fermi level. For a shift from a gas, the clean face's work function is added. A shift is this line less the other, so that a positive one is a higher binding energy. Its initial-state part is the change in the depth of the shell's Kohn–Sham level without a hole, and its final-state part is the rest, which is negative where the hole is better screened. Satellites, multiplets and vibrations are left out.", "method": "Plane-wave PAW DFT in VASP 6.6.1, in r²SCAN, RPBE and PBEsol, all on that one structure, with a cutoff of 450 eV, real-space projectors, Gaussian smearing of 0.15 eV, a shifted 3×3 mesh, and the Coulomb kernel cut off across the vacuum. The PAW files are Ru, H, F and C. Each energy is the difference of two self-consistent total energies, with and without the hole (ΔSCF). The hole is spherical and has no spin, and the rest of the core is frozen. The runs have no spin. The electron goes to the Fermi level. Our own classical correction, for a charge and its mirror image with the calculated dipole, takes out the repulsion of the hole's periodic images. Charges are Bader's, from critic2, and count the hole's own. They're only a rough guide to a shift, since a hole makes its atom's basin swell, and the border between two atoms of one element moves easily. So a species' gain of Bader electrons overstates what the hole draws from the slab, most of all where its atom is bonded to the surface. A bond here is a distance within about 0.4 Å of the sum of two covalent radii.", "scale": "The calculation gives only differences, so each functional is made to match one measured line of each element, which no shift depends on: C 1s at 290.84 eV in CH4 gas (as given by Wang and Chong, 2025); F 1s at 694.31 eV in HF gas (as given by Beach, 1985); Ru 3d5/2 at 280 eV from the Fermi level in ruthenium (as given by the X-Ray Data Booklet).", "known_errors": "Our lab check was on faces of metals, clean and with atoms or small molecules. r²SCAN missed 19 measured shifts of the substrate's own top atoms by 0.07 eV on average, or 20% of their mean size (RPBE by 0.06 eV and PBEsol by 0.06 eV), and by 0.1 at most, and had the right sign in 15 of the 15 of 0.2 eV or more. It missed 34 binding energies by 0.20 eV on average, or 0.05% (RPBE by 0.26 eV and PBEsol by 0.27 eV), and by 0.7 at most. In a change of those from one species or surface to another it missed by 0.29 eV, or 23% of the changes' mean size. That met our own marks. It had no case like this one, with such a species on this sort of substrate, so these values' errors may be larger. On the molecules by which we chose the PAW files, r²SCAN's shifts differed on average from those of all-electron PySCF, whose whole core relaxes, by 0.05 eV for C (1%; 10 molecules; 0.03 eV in the final-state part alone), 0.03 eV for F (3%; 8 molecules; 0.01 eV in the final-state part alone) and 0.34 eV for Ru (5%; 3 molecules; 0.07 eV in the final-state part alone). In tests on Al, Cu or Ru, a line moved by 0.02 eV on average and 0.07 at most with the holes twice as far apart, at the same coverage (6 holes, in PBEsol); by 0.01 eV on average and 0.02 at most with a finer k-mesh (6 holes, in PBEsol); by 0.04 eV on average and 0.14 at most with a cutoff of 600 eV and exact projectors (6 holes, in r²SCAN). At the top of a tall species the holes' distance moved one by 0.11 eV. No thicker slab of a metal was tested. No shift of a surface species from a free molecule was checked against measurements, and such a one also has the error of the face's vacuum level. The lines are for this coverage, and include the field of the species in the other cells. In three PBEsol tests outside metals, a quarter of the coverage moved a line by 0.14 to 0.37 eV, or 14 to 27% of the species' change to the vacuum level. A line also depends on its structure: bonds 0.02 Å shorter moved one molecule's Hf 4f by 0.22 eV.", "substrate": {"about": "Its own lines are of a hole in a supercell of 96 atoms of the bulk crystal, at the slab's calculated lattice. The scales' crystals have lattices of their own, so even a pure metal's line can differ a little from the one that sets its scale.", "binding_energy_eV": {"Ru 3d5/2": {"r²SCAN": 279.99, "RPBE": 280.0, "PBEsol": 279.99}}, "clean_face's_work_function_eV": {"r²SCAN": 5.0, "RPBE": 4.84, "PBEsol": 5.03}, "work_function_with_the_species_in_r²SCAN_eV": 5.29}, "lines": [{"line": "C 1s", "atom": "C1", "which_is": "C in C4HF6, bonded to H and 2 C, and to Ru of the surface", "atoms_like_it_with_itself": 1, "bond_lengths_ang": {"H": [1.09], "C": [1.46, 1.52], "surface Ru": [2.25]}, "height_over_the_clean_face's_outermost_heavy_atom_ang": 2.4, "binding_energy_eV": {"r²SCAN": 284.12, "RPBE": 284.15, "PBEsol": 284.27}, "shifts": [{"from": "free C4F6's C bonded to 2 C and F", "eV": {"r²SCAN": -5.04, "RPBE": -4.86, "PBEsol": -4.8}, "initial-state_part_in_r²SCAN_eV": -1.91, "final-state_part_in_r²SCAN_eV": -3.13}], "in_r²SCAN": {"bader_charge_without_and_with_the_hole_e": [-0.03, -1.0], "species'_gain_of_bader_electrons_with_the_hole": 0.64, "correction_for_the_hole's_images_already_included_eV": -0.03}}, {"line": "F 1s", "atom": "F2", "which_is": "F in C4HF6, bonded to C", "atoms_like_it_with_itself": 4, "bond_lengths_ang": {"C": [1.34]}, "height_over_the_clean_face's_outermost_heavy_atom_ang": 3.2, "binding_energy_eV": {"r²SCAN": 687.03, "RPBE": 686.96, "PBEsol": 686.99}, "shifts": [{"from": "free C4F6's F bonded to C (the weighted mean of 6 such atoms, at 694.24 eV in r²SCAN, which lie from 693.71 to 694.79)", "eV": {"r²SCAN": -2.21, "RPBE": -2.24, "PBEsol": -2.21}, "initial-state_part_in_r²SCAN_eV": -0.61, "final-state_part_in_r²SCAN_eV": -1.6}], "in_r²SCAN": {"bader_charge_without_and_with_the_hole_e": [-0.67, 0.05], "species'_gain_of_bader_electrons_with_the_hole": 0.37, "range_of_the_like_atoms'_initial-state_shifts_from_this_one_eV": [-0.13, 0.28], "correction_for_the_hole's_images_already_included_eV": -0.14}}, {"line": "F 1s", "atom": "F3", "which_is": "F in C4HF6, bonded to C", "atoms_like_it_with_itself": 2, "bond_lengths_ang": {"C": [1.31]}, "height_over_the_clean_face's_outermost_heavy_atom_ang": 3.5, "binding_energy_eV": {"r²SCAN": 687.6, "RPBE": 687.56, "PBEsol": 687.6}, "shifts": [{"from": "free C4F6's F bonded to C (the mean of 4 such atoms, at 694.78 eV in r²SCAN)", "eV": {"r²SCAN": -2.17, "RPBE": -2.17, "PBEsol": -2.13}, "initial-state_part_in_r²SCAN_eV": -0.06, "final-state_part_in_r²SCAN_eV": -2.11}], "in_r²SCAN": {"bader_charge_without_and_with_the_hole_e": [-0.65, 0.05], "species'_gain_of_bader_electrons_with_the_hole": 0.47, "range_of_the_like_atoms'_initial-state_shifts_from_this_one_eV": [0.0, 0.07], "correction_for_the_hole's_images_already_included_eV": -0.11}}, {"line": "C 1s", "atom": "C4", "which_is": "C in C4HF6, bonded to F and 2 C", "atoms_like_it_with_itself": 1, "bond_lengths_ang": {"F": [1.35], "C": [1.35, 1.46]}, "height_over_the_clean_face's_outermost_heavy_atom_ang": 2.8, "binding_energy_eV": {"r²SCAN": 286.67, "RPBE": 286.53, "PBEsol": 286.65}, "shifts": [{"from": "free C4F6's C bonded to 2 C and F", "eV": {"r²SCAN": -2.49, "RPBE": -2.48, "PBEsol": -2.42}, "initial-state_part_in_r²SCAN_eV": 0.14, "final-state_part_in_r²SCAN_eV": -2.63}], "in_r²SCAN": {"bader_charge_without_and_with_the_hole_e": [0.73, -0.5], "species'_gain_of_bader_electrons_with_the_hole": 0.56, "correction_for_the_hole's_images_already_included_eV": -0.05}}, {"line": "C 1s", "atom": "C5", "which_is": "C in C4HF6, bonded to 2 F and C", "atoms_like_it_with_itself": 1, "bond_lengths_ang": {"F": [1.31, 1.31], "C": [1.35]}, "height_over_the_clean_face's_outermost_heavy_atom_ang": 3.2, "binding_energy_eV": {"r²SCAN": 288.25, "RPBE": 288.06, "PBEsol": 288.19}, "shifts": [{"from": "free C4F6's C bonded to 2 F and C", "eV": {"r²SCAN": -2.84, "RPBE": -2.82, "PBEsol": -2.74}, "initial-state_part_in_r²SCAN_eV": -0.01, "final-state_part_in_r²SCAN_eV": -2.83}], "in_r²SCAN": {"bader_charge_without_and_with_the_hole_e": [1.08, 0.24], "species'_gain_of_bader_electrons_with_the_hole": 0.65, "correction_for_the_hole's_images_already_included_eV": -0.03}}, {"line": "C 1s", "atom": "C6", "which_is": "C in C4HF6, bonded to 3 F and C", "atoms_like_it_with_itself": 1, "bond_lengths_ang": {"F": [1.34, 1.35, 1.35], "C": [1.52]}, "height_over_the_clean_face's_outermost_heavy_atom_ang": 3.3, "binding_energy_eV": {"r²SCAN": 291.23, "RPBE": 290.99, "PBEsol": 291.05}, "shifts": [{"from": "free C4F6's C bonded to 2 F and C", "eV": {"r²SCAN": 0.14, "RPBE": 0.12, "PBEsol": 0.12}, "initial-state_part_in_r²SCAN_eV": 1.47, "final-state_part_in_r²SCAN_eV": -1.33}], "in_r²SCAN": {"bader_charge_without_and_with_the_hole_e": [1.81, 0.83], "species'_gain_of_bader_electrons_with_the_hole": 0.5, "correction_for_the_hole's_images_already_included_eV": -0.11}}, {"line": "Ru 3d5/2", "atom": "Ru7", "which_is": "surface Ru bonded to 2 H and 9 Ru, and to C of the species", "atoms_like_it_with_itself": 1, "bond_lengths_ang": {"H": [1.78, 1.8], "Ru": "2.62 to 2.81", "species C": [2.25]}, "height_over_the_clean_face's_outermost_heavy_atom_ang": 0.2, "binding_energy_eV": {"r²SCAN": 279.88, "RPBE": 279.88, "PBEsol": 279.85}, "shifts": [{"from": "the substrate's own line", "eV": {"r²SCAN": -0.12, "RPBE": -0.12, "PBEsol": -0.14}, "initial-state_part_in_r²SCAN_eV": -0.15, "final-state_part_in_r²SCAN_eV": 0.03}], "in_r²SCAN": {"bader_charge_without_and_with_the_hole_e": [0.23, -0.1], "correction_for_the_hole's_images_already_included_eV": 0.0}}, {"line": "Ru 3d5/2", "atom": "Ru8", "which_is": "surface Ru bonded to 2 H and 9 Ru", "atoms_like_it_with_itself": 2, "bond_lengths_ang": {"H": [1.88, 1.9], "Ru": "2.57 to 2.72"}, "height_over_the_clean_face's_outermost_heavy_atom_ang": 0.0, "binding_energy_eV": {"r²SCAN": 279.71, "RPBE": 279.73, "PBEsol": 279.72}, "shifts": [{"from": "the substrate's own line", "eV": {"r²SCAN": -0.28, "RPBE": -0.27, "PBEsol": -0.28}, "initial-state_part_in_r²SCAN_eV": -0.22, "final-state_part_in_r²SCAN_eV": -0.06}], "in_r²SCAN": {"bader_charge_without_and_with_the_hole_e": [0.13, -0.18], "range_of_the_like_atoms'_initial-state_shifts_from_this_one_eV": [0.0, 0.05], "correction_for_the_hole's_images_already_included_eV": 0.0}}], "agreement_of_the_functionals": {"shifts_whose_sign_they_agree_on": 8, "shifts_whose_sign_they_disagree_on": 0, "their_mean_span": "0.07 eV, or 4% of the shifts' mean size"}, "clean_face's_top_atoms'_binding_energies_in_r²SCAN_eV": ["Ru bonded to 3 H and 9 Ru, 0.0 Å deep: 279.77", "Ru bonded to 12 Ru, 2.1 Å deep: 280.10"], "structure": {"about": "In Å, with z along the outward normal. The atoms with lines are numbered, and the rest of the species and the slab's nearest atoms follow.", "cell_ang": [[10.788, 0.0, 0.0], [-5.394, 9.343, 0.0], [0.0, 0.0, 21.0]], "atoms": ["C1 0.00 0.00 0.00", "F2 -1.64 1.53 0.88", "F3 3.43 0.78 1.20", "C4 1.21 0.68 0.45", "C5 2.37 0.11 0.80", "C6 -1.14 0.29 0.97", "Ru7 -0.43 0.39 -2.17", "Ru8 0.86 -1.90 -2.39", "H 0.18 -1.07 0.09", "F 2.56 -1.19 0.86", "F 1.14 2.01 0.64", "F -2.16 -0.57 0.82", "F -0.71 0.14 2.25", "H -1.88 -0.33 -1.43", "H -0.52 1.99 -1.36", "H 2.21 -2.68 -1.34", "H -0.51 -2.70 -1.34", "H 2.24 2.04 -1.39", "H 3.59 -0.36 -1.37", "Ru 0.85 -3.45 -4.44", "Ru 2.19 -1.12 -4.47", "Ru -0.50 -1.11 -4.46", "Ru 2.19 0.42 -2.35", "Ru 3.54 -1.91 -2.37", "Ru -1.85 -1.93 -2.38", "Ru -0.50 -4.25 -2.36", "Ru 2.21 -4.26 -2.36", "Ru 0.85 2.78 -2.38", "Ru 0.84 1.21 -4.46", "H -3.20 1.99 -1.34", "Ru -1.85 2.78 -2.36", "Ru -3.23 0.44 -2.38", "Ru -1.84 1.21 -4.45", "H 0.85 4.34 -1.33", "H -5.90 1.98 -1.32", "H -3.20 -2.69 -1.32", "H -4.54 -0.36 -1.31"]}, "run_times": ["the ground state of a slab in VASP, in PBEsol and then RPBE and then r²SCAN (90 atoms): 1,420 s on 16 vCPUs (AMD EPYC).", "a core hole of a slab in VASP, in PBEsol and then RPBE and then r²SCAN, 8 runs (90 atoms): 1,060 to 2,433 s each on 16 vCPUs (AMD EPYC, Intel Xeon)."]}